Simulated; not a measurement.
{"formula": "YNi4Au3O12", "space_group": "Im-3", "property": "magnetic ground state among collinear orders", "method": {"name": "r²SCAN+U (U = 2.4 eV on Ni)", "program": "dft", "known_error": "On oxides and halides with a U in our tests, it told rightly whether a magnet has a net moment or is an antiferromagnet in 158 of 184, missed measured ordered moments by 0.3 μB on average, and gave an order to 10 of 11 that really have none. Its competing phases and elements may have used any of our builds. Put on one zero, their energies agreed within 0.13 meV per atom in nine of ten, but about one magnetic run in fifty ended in another state."}, "notes": ["The moments are spins alone, and a site's is that within a sphere whose radius is about 0.4 of its atom's shortest bond.", "The values with spin–orbit coupling rest on a further run, with no atom moved and the spins started along c. All the others leave it out.", "The polarisation is averaged over about 0.1 eV."], "caution": "Some of these results are doubtful; see the notes after them.", "values": {"magnetic_order": "ferromagnetic", "kind_of_order_is_decided_in_this_method": true, "net_moment_μB_per_formula_unit": 4.0, "magnetisation_T": 0.23, "site_moments_μB": {"Ni": 1.22, "Au": -0.04, "O": -0.08}, "spin_polarisation_at_fermi_level_percent": 100, "whole_band_gap_of_the_insulating_spin_eV": 2.2, "with_spin_orbit": {"sizes_of_spin_moments_μB": {"Ni": 1.23}, "net_spin_moment_μB_per_formula_unit": 4.04}, "without_it_on_the_same_k_points": {"sizes_of_spin_moments_μB": {"Ni": 1.23}, "net_spin_moment_μB_per_formula_unit": 4.0}, "list_of_orders": [{"order": "parallel spins", "energy_meV_per_magnetic_atom": 0}, {"order": "spins opposed in 1/6 of the Ni–Ni pairs at 3.71 Å and 1/3 at 5.24 Å", "energy_meV_per_magnetic_atom": 40}, {"order": "spins opposed in 1/3 of the Ni–Ni pairs at 3.71 Å and half at 5.24 Å", "energy_meV_per_magnetic_atom": 82}, {"order": "spins opposed in 1/3 of the Ni–Ni pairs at 3.71 Å and 2/3 at 5.24 Å", "energy_meV_per_magnetic_atom": 106}, {"order": "spins opposed in all of the Ni–Ni pairs at 3.71 Å and none at 5.24 Å", "energy_meV_per_magnetic_atom": 371}]}, "structure": {"cell": {"a": 7.415}, "sites": [["Y", "2a", 0, 0, 0], ["Ni", "8c", 0.25, 0.25, 0.25], ["Au", "6b", 0, 0.5, 0.5], ["O", "24g", 0, 0.174, 0.2938]], "relaxed_in": "r²SCAN+U (U = 2.4 eV on Ni)", "starting_structure": "a calculated one from the Open Quantum Materials Database"}, "ground_state": {"method": "r²SCAN+U", "program": "dft", "energy_above_hull_meV_per_atom": 0}, "notes_on_the_results": {"notes": ["By their coarse meshes of k-points, the list's energies can be several meV off.", "The pairs that O bridges at over 140° are Ni–O–Ni at 3.71 Å (141°).", "This is the lowest state found from 12 collinear starts. The list's distances and energies, per Ni, are from rougher runs with fewer k-points, on the structure relaxed from parallel spins. With the two compared states relaxed and with the full k-points, the best other state of short period (spins opposed in 1/3 of the pairs at 3.71 Å and 2/3 at 5.24 Å) lies 103 meV per Ni higher. An order that turns over less often, as with two layers up and two down, or unevenly, as with one spin in four, lies closer to parallel spins, at +39 meV per Ni with the full k-points, but isn't counted as the best other state. At least one more order whose period is longer than the shortest in its direction lies closer too, and isn't counted either. The list leaves out further states, from +164 up.", "The Ni ions lie on a symmetry axis and, by a rough count from the net moment, may have their d level partly filled, and no run started from a Jahn–Teller distortion that alternates from ion to ion. So r²SCAN+U could have missed a gap that needs such a distortion, or an order of the orbitals or charges.", "The electrons with a U may settle in several states, and this is the lowest that a search found in this cell.", "It is a half-metal, with its gap in the minority spin.", "The crystal comes out as a metal with its U, which suits insulators: a U favours moments, and an order of charges or orbitals that would open a gap can be missed."]}}